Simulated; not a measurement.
{"formula": "Ba3NbF10", "space_group": "Cmcm", "property": "infrared spectrum", "method": {"name": "r²SCAN, from the harmonic vibrations at Γ and the Born charges, with those charges from Berry phases, and with the electronic permittivity in HSE06", "program": "dft", "known_error": "In our tests of r²SCAN on 200 measured infrared and Raman lines of 41 crystals, half of the frequencies were within 1.6% and nine in ten within 7%, soft ones worst, but no intensity was compared with a measurement; none of those tests was on a magnet."}, "notes": ["In our tests HSE06's electronic permittivity was 5% below the measured one in MnO, and 7 to 25% below PBEsol+U's in four oxides.", "By symmetry, the optical modes are 12Ag + 12B1g + 8B2g + 10B3g, seen in Raman spectra alone; 10B1u + 12B2u + 10B3u, seen in infrared spectra alone; and 7Au, seen in neither.", "Only a few kinds of bond are examined in naming a mode's motion, so it may also stretch others.", "The lines are at their harmonic, transverse frequencies. Stability away from Γ wasn't calculated. Intensities are areas, averaged over directions and for a mole of the formula as it's written. A relative one has the largest as 100, and is null where symmetry forbids the line. Brackets give the direction of the field that is absorbed. Only the main shares of the kinetic energy are given.", "The remaining notes are on the crystal's structure and ground state.", "r²SCAN can choose the wrong magnetic order, or give one to a crystal that really has none."], "caution": "The crystal's structure or ground state is in some doubt; see the notes after the results.", "structure": {"cell": {"a": 10.992, "b": 13.168, "c": 6.066}, "sites": [["Ba", "4c", 0, 0.1127, 0.25], ["Ba", "8g", 0.2135, 0.3877, 0.25], ["Nb", "4c", 0, 0.6804, 0.25], ["F", "8e", 0.1387, 0, 0], ["F", "8f", 0, 0.3953, 0.0387], ["F", "8g", 0.1618, 0.5979, 0.25], ["F", "16h", 0.1172, 0.234, 0.5397]], "relaxed_in": "r²SCAN", "starting_structure": "a guess, made by putting other elements into another crystal's structure, and relaxing or resizing it with learned potentials"}, "values": {"infrared_active_lines": 32, "strongest_line_cm-1": 459, "its_intensity_km_per_mol": 578, "total_intensity_km_per_mol": 3646, "highest_polar_longitudinal_frequency_cm-1": 553, "lines": [{"frequency_cm-1": 53, "symmetry": "B2g", "relative_intensity": null, "raman_active": true, "kinetic_energy": "Ba 79%, F 21%"}, {"frequency_cm-1": 54, "symmetry": "B1u (∥ c)", "relative_intensity": 6, "raman_active": false, "kinetic_energy": "F 93%", "motion": "turns NbF₈ groups"}, {"frequency_cm-1": 54, "symmetry": "B1g", "relative_intensity": null, "raman_active": true, "kinetic_energy": "Ba 86%"}, {"frequency_cm-1": 71, "symmetry": "B3u (∥ a)", "relative_intensity": 0, "raman_active": false, "kinetic_energy": "Ba 77%, F 17%"}, {"frequency_cm-1": 73, "symmetry": "Au", "relative_intensity": null, "raman_active": false, "kinetic_energy": "Ba 79%, F 21%"}, {"frequency_cm-1": 75, "symmetry": "B3g", "relative_intensity": null, "raman_active": true, "kinetic_energy": "F 46%, Ba 37%, Nb 17%", "motion": "shifts NbF₈ groups"}, {"frequency_cm-1": 80, "symmetry": "B1g", "relative_intensity": null, "raman_active": true, "kinetic_energy": "Ba 71%, F 24%"}, {"frequency_cm-1": 81, "symmetry": "Ag", "relative_intensity": null, "raman_active": true, "kinetic_energy": "Ba 67%, F 19%"}, {"frequency_cm-1": 86, "symmetry": "B2u (∥ b)", "relative_intensity": 0, "raman_active": false, "kinetic_energy": "Ba 93%"}, {"frequency_cm-1": 87, "symmetry": "B3g", "relative_intensity": null, "raman_active": true, "kinetic_energy": "Ba 62%, F 25%"}, {"frequency_cm-1": 90, "symmetry": "B1u (∥ c)", "relative_intensity": 8, "raman_active": false, "kinetic_energy": "Ba 82%, F 15%"}, {"frequency_cm-1": 95, "symmetry": "Ag", "relative_intensity": null, "raman_active": true, "kinetic_energy": "Ba 80%"}, {"frequency_cm-1": 99, "symmetry": "B1g", "relative_intensity": null, "raman_active": true, "kinetic_energy": "Ba 96%"}, {"frequency_cm-1": 106, "symmetry": "B3g", "relative_intensity": null, "raman_active": true, "kinetic_energy": "F 83%", "motion": "turns NbF₈ groups"}, {"frequency_cm-1": 108, "symmetry": "B2u (∥ b)", "relative_intensity": 31, "raman_active": false, "kinetic_energy": "Ba 41%, F 36%, Nb 23%"}, {"frequency_cm-1": 114, "symmetry": "B3u (∥ a)", "relative_intensity": 4, "raman_active": false, "kinetic_energy": "Ba 65%, F 31%"}, {"frequency_cm-1": 115, "symmetry": "B1u (∥ c)", "relative_intensity": 24, "raman_active": false, "kinetic_energy": "F 44%, Ba 39%, Nb 17%"}, {"frequency_cm-1": 123, "symmetry": "Ag", "relative_intensity": null, "raman_active": true, "kinetic_energy": "Ba 52%, F 32%, Nb 16%"}, {"frequency_cm-1": 131, "symmetry": "B3u (∥ a)", "relative_intensity": 21, "raman_active": false, "kinetic_energy": "F 70%, Ba 18%"}, {"frequency_cm-1": 135, "symmetry": "B1g", "relative_intensity": null, "raman_active": true, "kinetic_energy": "F 50%, Ba 28%, Nb 22%"}, {"frequency_cm-1": 136, "symmetry": "Au", "relative_intensity": null, "raman_active": false, "kinetic_energy": "F 83%, Ba 17%", "motion": "turns NbF₈ groups"}, {"frequency_cm-1": 136, "symmetry": "B2g", "relative_intensity": null, "raman_active": true, "kinetic_energy": "F 86%", "motion": "turns NbF₈ groups"}, {"frequency_cm-1": 137, "symmetry": "B2u (∥ b)", "relative_intensity": 3, "raman_active": false, "kinetic_energy": "Ba 87%"}, {"frequency_cm-1": 143, "symmetry": "B3g", "relative_intensity": null, "raman_active": true, "kinetic_energy": "Ba 81%, F 16%"}, {"frequency_cm-1": 145, "symmetry": "B1g", "relative_intensity": null, "raman_active": true, "kinetic_energy": "F 72%, Nb 20%"}, {"frequency_cm-1": 154, "symmetry": "B3u (∥ a)", "relative_intensity": 16, "raman_active": false, "kinetic_energy": "Ba 68%, F 27%"}, {"frequency_cm-1": 155, "symmetry": "Ag", "relative_intensity": null, "raman_active": true, "kinetic_energy": "Ba 91%"}, {"frequency_cm-1": 158, "symmetry": "B2u (∥ b)", "relative_intensity": 2, "raman_active": false, "kinetic_energy": "F 89%", "motion": "bends NbF₈ groups"}, {"frequency_cm-1": 163, "symmetry": "B2g", "relative_intensity": null, "raman_active": true, "kinetic_energy": "F 97%"}, {"frequency_cm-1": 169, "symmetry": "Au", "relative_intensity": null, "raman_active": false, "kinetic_energy": "F 99%", "motion": "bends NbF₈ groups"}, {"frequency_cm-1": 170, "symmetry": "Ag", "relative_intensity": null, "raman_active": true, "kinetic_energy": "F 98%", "motion": "bends NbF₈ groups"}, {"frequency_cm-1": 183, "symmetry": "B1u (∥ c)", "relative_intensity": 41, "raman_active": false, "kinetic_energy": "F 93%"}, {"frequency_cm-1": 189, "symmetry": "B2g", "relative_intensity": null, "raman_active": true, "kinetic_energy": "F 97%"}, {"frequency_cm-1": 214, "symmetry": "Au", "relative_intensity": null, "raman_active": false, "kinetic_energy": "F 99%"}, {"frequency_cm-1": 223, "symmetry": "B2g", "relative_intensity": null, "raman_active": true, "kinetic_energy": "F 100%"}, {"frequency_cm-1": 224, "symmetry": "Au", "relative_intensity": null, "raman_active": false, "kinetic_energy": "F 98%", "motion": "bends NbF₈ groups"}, {"frequency_cm-1": 225, "symmetry": "B3u (∥ a)", "relative_intensity": 50, "raman_active": false, "kinetic_energy": "F 92%"}, {"frequency_cm-1": 226, "symmetry": "B1g", "relative_intensity": null, "raman_active": true, "kinetic_energy": "F 92%"}, {"frequency_cm-1": 232, "symmetry": "B2u (∥ b)", "relative_intensity": 58, "raman_active": false, "kinetic_energy": "F 88%"}, {"frequency_cm-1": 232, "symmetry": "B1u (∥ c)", "relative_intensity": 13, "raman_active": false, "kinetic_energy": "F 94%"}, {"frequency_cm-1": 236, "symmetry": "B2g", "relative_intensity": null, "raman_active": true, "kinetic_energy": "F 100%"}, {"frequency_cm-1": 243, "symmetry": "B3g", "relative_intensity": null, "raman_active": true, "kinetic_energy": "F 97%"}, {"frequency_cm-1": 253, "symmetry": "B1u (∥ c)", "relative_intensity": 0, "raman_active": false, "kinetic_energy": "F 100%", "motion": "bends NbF₈ groups"}, {"frequency_cm-1": 262, "symmetry": "Ag", "relative_intensity": null, "raman_active": true, "kinetic_energy": "F 85%"}, {"frequency_cm-1": 265, "symmetry": "B1g", "relative_intensity": null, "raman_active": true, "kinetic_energy": "F 98%"}, {"frequency_cm-1": 267, "symmetry": "B3u (∥ a)", "relative_intensity": 4, "raman_active": false, "kinetic_energy": "F 99%", "motion": "bends NbF₈ groups"}, {"frequency_cm-1": 270, "symmetry": "B1g", "relative_intensity": null, "raman_active": true, "kinetic_energy": "F 98%", "motion": "bends NbF₈ groups"}, {"frequency_cm-1": 276, "symmetry": "Au", "relative_intensity": null, "raman_active": false, "kinetic_energy": "F 100%", "motion": "stretches Nb–F antisymmetrically"}, {"frequency_cm-1": 278, "symmetry": "B3g", "relative_intensity": null, "raman_active": true, "kinetic_energy": "F 98%", "motion": "bends NbF₈ groups"}, {"frequency_cm-1": 279, "symmetry": "B2u (∥ b)", "relative_intensity": 21, "raman_active": false, "kinetic_energy": "F 96%"}, {"frequency_cm-1": 284, "symmetry": "B2u (∥ b)", "relative_intensity": 6, "raman_active": false, "kinetic_energy": "F 73%, Nb 27%", "motion": "bends NbF₈ groups"}, {"frequency_cm-1": 289, "symmetry": "B1u (∥ c)", "relative_intensity": 14, "raman_active": false, "kinetic_energy": "F 97%", "motion": "bends NbF₈ groups"}, {"frequency_cm-1": 291, "symmetry": "B3g", "relative_intensity": null, "raman_active": true, "kinetic_energy": "F 98%", "motion": "bends NbF₈ groups"}, {"frequency_cm-1": 291, "symmetry": "Ag", "relative_intensity": null, "raman_active": true, "kinetic_energy": "F 91%", "motion": "bends NbF₈ groups"}, {"frequency_cm-1": 294, "symmetry": "B2g", "relative_intensity": null, "raman_active": true, "kinetic_energy": "F 100%", "motion": "stretches Nb–F antisymmetrically"}, {"frequency_cm-1": 305, "symmetry": "B2u (∥ b)", "relative_intensity": 16, "raman_active": false, "kinetic_energy": "F 95%", "motion": "bends NbF₈ groups"}, {"frequency_cm-1": 314, "symmetry": "B1u (∥ c)", "relative_intensity": 23, "raman_active": false, "kinetic_energy": "F 66%, Nb 34%", "motion": "bends NbF₈ groups"}, {"frequency_cm-1": 317, "symmetry": "B3u (∥ a)", "relative_intensity": 49, "raman_active": false, "kinetic_energy": "F 69%, Nb 30%", "motion": "bends NbF₈ groups"}, {"frequency_cm-1": 318, "symmetry": "B1g", "relative_intensity": null, "raman_active": true, "kinetic_energy": "F 99%", "motion": "bends NbF₈ groups"}, {"frequency_cm-1": 322, "symmetry": "B3g", "relative_intensity": null, "raman_active": true, "kinetic_energy": "F 69%, Nb 30%", "motion": "bends NbF₈ groups"}, {"frequency_cm-1": 327, "symmetry": "Ag", "relative_intensity": null, "raman_active": true, "kinetic_energy": "F 93%", "motion": "bends NbF₈ groups"}, {"frequency_cm-1": 336, "symmetry": "B1g", "relative_intensity": null, "raman_active": true, "kinetic_energy": "F 95%", "motion": "bends NbF₈ groups"}, {"frequency_cm-1": 344, "symmetry": "B1u (∥ c)", "relative_intensity": 0, "raman_active": false, "kinetic_energy": "F 100%", "motion": "stretches Nb–F antisymmetrically"}, {"frequency_cm-1": 353, "symmetry": "Ag", "relative_intensity": null, "raman_active": true, "kinetic_energy": "F 95%"}, {"frequency_cm-1": 354, "symmetry": "B3u (∥ a)", "relative_intensity": 10, "raman_active": false, "kinetic_energy": "F 98%", "motion": "stretches Nb–F antisymmetrically"}, {"frequency_cm-1": 361, "symmetry": "B3g", "relative_intensity": null, "raman_active": true, "kinetic_energy": "F 99%", "motion": "stretches Nb–F antisymmetrically"}, {"frequency_cm-1": 365, "symmetry": "B2u (∥ b)", "relative_intensity": 5, "raman_active": false, "kinetic_energy": "F 99%", "motion": "bends NbF₈ groups"}, {"frequency_cm-1": 371, "symmetry": "Ag", "relative_intensity": null, "raman_active": true, "kinetic_energy": "F 95%"}, {"frequency_cm-1": 373, "symmetry": "B2g", "relative_intensity": null, "raman_active": true, "kinetic_energy": "F 100%", "motion": "bends NbF₈ groups"}, {"frequency_cm-1": 374, "symmetry": "Au", "relative_intensity": null, "raman_active": false, "kinetic_energy": "F 100%", "motion": "bends NbF₈ groups"}, {"frequency_cm-1": 377, "symmetry": "B3u (∥ a)", "relative_intensity": 2, "raman_active": false, "kinetic_energy": "F 97%", "motion": "bends NbF₈ groups"}, {"frequency_cm-1": 379, "symmetry": "B2u (∥ b)", "relative_intensity": 7, "raman_active": false, "kinetic_energy": "F 94%", "motion": "stretches Nb–F antisymmetrically"}, {"frequency_cm-1": 386, "symmetry": "B1g", "relative_intensity": null, "raman_active": true, "kinetic_energy": "F 95%"}, {"frequency_cm-1": 416, "symmetry": "B2u (∥ b)", "relative_intensity": 33, "raman_active": false, "kinetic_energy": "F 89%", "motion": "stretches Nb–F antisymmetrically"}, {"frequency_cm-1": 422, "symmetry": "B3u (∥ a)", "relative_intensity": 56, "raman_active": false, "kinetic_energy": "F 73%, Nb 26%", "motion": "stretches Nb–F antisymmetrically"}, {"frequency_cm-1": 425, "symmetry": "Ag", "relative_intensity": null, "raman_active": true, "kinetic_energy": "F 86%", "motion": "stretches Nb–F"}, {"frequency_cm-1": 432, "symmetry": "B1g", "relative_intensity": null, "raman_active": true, "kinetic_energy": "F 62%, Nb 37%", "motion": "stretches Nb–F antisymmetrically"}, {"frequency_cm-1": 459, "symmetry": "B1u (∥ c)", "relative_intensity": 100, "raman_active": false, "kinetic_energy": "F 71%, Nb 29%", "motion": "stretches Nb–F antisymmetrically"}, {"frequency_cm-1": 469, "symmetry": "B3g", "relative_intensity": null, "raman_active": true, "kinetic_energy": "F 69%, Nb 31%", "motion": "stretches Nb–F antisymmetrically"}, {"frequency_cm-1": 546, "symmetry": "Ag", "relative_intensity": null, "raman_active": true, "kinetic_energy": "F 96%", "motion": "stretches Nb–F"}, {"frequency_cm-1": 546, "symmetry": "B2u (∥ b)", "relative_intensity": 7, "raman_active": false, "kinetic_energy": "F 97%", "motion": "stretches Nb–F"}]}, "ground_state": {"method": "r²SCAN", "program": "dft", "energy_above_hull_meV_per_atom": 0, "magnetic_order": "ferromagnetic", "kind_of_order_is_decided_in_this_method": false}, "notes_on_the_results": {"notes": ["The Born charges, as means over directions and each element's atoms, are 2.71 for Ba, 4.22 for Nb and −1.24 for F. A line's dipole needn't follow from the mean Born charges, since their principal values run from −1.88 to −0.62 for F.", "The remaining notes are on the crystal's structure and ground state.", "The magnetic order is undecided, since the lowest states are too close to rank with confidence.", "The gap depends on the order: in r²SCAN and on the same k-points, another state, with opposed spins and no net moment, has a gap that is 0.06 eV wider.", "Without a U, the gap in r²SCAN of a compound with moments on an open d shell can be several times too narrow."]}, "run_times": {"this_property": ["r²SCAN finite-difference Γ-point phonons with their ground state (28 atoms, 48 k-points, spin-polarised): 5.3 min on 16 vCPUs (AMD EPYC).", "r²SCAN single point with Berry-phase polarisation, 28 runs (28 atoms, 80 k-points, spin-polarised): 14 to 50 s each on 16 vCPUs (AMD EPYC), summing to 16 min.", "HSE06 single point (28 atoms, 12 k-points, spin-polarised): 38 s on 16 vCPUs (AMD EPYC).", "HSE06 DFPT permittivity and Born charges with their ground state (28 atoms, 12 k-points, further k-points of its own for the field's response, spin-polarised): 4.7 min on 32 vCPUs (AMD EPYC).", "Together these used 8.4 vCPU-hours."]}}